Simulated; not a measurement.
{"formula": "Co2FePdSe6", "space_group": "R3", "property": "electric field gradients and quadrupole couplings", "method": {"name": "r²SCAN", "program": "dft", "known_error": "In our tests on 74 crystals, none a known magnet or with a U, 83 quadrupole couplings lay typically 10% from the measured ones, but small ones can be far off, and in four salts with nearly degenerate d orbitals Fe's Mössbauer splittings were mostly 1.6 to 3 times too large."}, "notes": ["The gradients are for atoms at rest. Vzz is the tensor's principal value of largest size. A coupling is the size of eQVzz/h, for the isotope's tabulated quadrupole moment Q (Stone, IAEA, INDC(NDS)-0833, 2021). A site's number counts its element's sites in the structure's order.", "The gradients are those of the magnetic state, whose order, uneven filling of the orbitals or slight distortion can give a site a gradient or an asymmetry that the structure's symmetry forbids. Where it makes a site's atoms differ, the largest is given. An NQR line leaves out the hyperfine field of that order, which would split it.", "The remaining notes are on the crystal's structure and ground state.", "Without a U, r²SCAN can turn an insulating sulfide or selenide with moments into a metal, as r²SCAN did GaV₄S₈ in our tests, though most such metals had no gap in HSE06 either.", "r²SCAN can give a metal moments that are too large, or that the real one lacks, and can choose the wrong order."], "caution": "Some of these results are doubtful; see the notes after them.", "values": {"sites": {"Co1": {"Vzz_1e21_V_per_m2": -0.28, "asymmetry": 0.0, "Vzz_axis": "along c", "isotope": "59Co", "quadrupole_coupling_size_MHz": 2.85, "highest_NQR_line_MHz": 0.611}, "Co2": {"Vzz_1e21_V_per_m2": 1.11, "asymmetry": 0.0, "Vzz_axis": "along c", "isotope": "59Co", "quadrupole_coupling_size_MHz": 11.3, "highest_NQR_line_MHz": 2.42}, "Fe": {"Vzz_1e21_V_per_m2": 6.99, "asymmetry": 0.0}, "Pd": {"Vzz_1e21_V_per_m2": null}, "Se1": {"Vzz_1e21_V_per_m2": -16.5, "asymmetry": 0.63}, "Se2": {"Vzz_1e21_V_per_m2": -12.9, "asymmetry": 0.44}}}, "structure": {"cell": {"a": 6.252, "c": 15.881}, "sites": [["Co", "3a", 0, 0, 0], ["Co", "3a", 0, 0, 0.4999], ["Fe", "3a", 0, 0, 0.6906], ["Pd", "3a", 0, 0, 0.1932], ["Se", "9b", 0.0087, 0.3204, 0.0923], ["Se", "9b", 0.0174, 0.7033, 0.5965]], "relaxed_in": "r²SCAN", "starting_structure": "a calculated one from the Alexandria database"}, "ground_state": {"method": "r²SCAN", "program": "dft", "energy_above_hull_meV_per_atom": 115, "magnetic_order": "ferromagnetic", "kind_of_order_is_decided_in_this_method": false}, "notes_on_the_results": {"notes": ["In 10²¹ V/m², Vzz comes out as +0.39 (asymmetry 0.00) at Pd. That isn't given as a value, since it's what is left of large parts that cancel, on which our codes have disagreed.", "By Löwdin's projections, Co1's d orbitals hold 7.83 electrons, and dxy + dx²−y² − (dxz + dyz)/2 − dz² is −0.05, with z along the axis of Vzz; Co2's d orbitals hold 7.83 electrons, and dxy + dx²−y² − (dxz + dyz)/2 − dz² is +0.01, with z along the axis of Vzz. These counts move charge from anions to cations, so they compare only between sites with like neighbours, and to about 0.03 electron. A positive imbalance makes Vzz more positive, but uneven p orbitals, which aren't counted, often outweigh it.", "At Fe, Se1 and Se2, a coarser mesh of k-points may change the gradient by up to a quarter, or by 0.04 × 10²¹ V/m² where it is small.", "The remaining notes are on the crystal's structure and ground state.", "The search of magnetic orders also led to another form, with space group P1 and 18.22 Å³ per atom, which is 4 meV per atom lower.", "The magnetic order is undecided, since the lowest states are too close to rank with confidence."]}, "run_times": {"this_property": ["r²SCAN single point with electric field gradients, 2 runs (10 atoms, spin-polarised): 2.9 min (10×10×10 k-mesh) and 7.9 min (13×13×13 k-mesh) on 16 vCPUs (Intel Xeon).", "r²SCAN single point (10 atoms, 8×8×8 k-mesh, spin-polarised): 1.9 min on 16 vCPUs (Intel Xeon).", "Together these used 3.4 vCPU-hours."]}}